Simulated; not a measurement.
{"formula": "InBi", "space_group": "Cmce", "property": "band gap", "method": {"name": "HSE06, without phonons or spin–orbit coupling", "program": "dft", "known_error": "In our tests HSE06 closed several narrow gaps, of up to 0.3 eV, and an optical one of 0.75 eV. A zero can also be false where the real crystal has a lower symmetry."}, "caution": "The crystal's structure or ground state is in some doubt; see the notes after the results.", "structure": {"cell": {"a": 12.091, "b": 6.237, "c": 6.143}, "sites": [["In", "8f", 0, 0.179, 0.1823], ["Bi", "8d", 0.3024, 0, 0]], "relaxed_in": "r²SCAN+rVV10", "starting_structure": "a calculated one from the Alexandria database"}, "values": {"band_gap_eV": 0.0, "band_gap_with_spin_orbit_eV": null}, "ground_state": {"method": "r²SCAN+rVV10", "program": "dft", "energy_above_hull_meV_per_atom": 83, "band_gap_eV": 0.0, "band_gap_with_spin_orbit_eV": 0.0, "magnetic_order": "none"}, "notes_on_the_results": {"notes": ["HSE06 with spin–orbit coupling wasn't run, since so plain a metal would have no gap with it either.", "The remaining notes are on the crystal's structure and ground state.", "The crystal lies 83 meV per atom above another structure of this formula, one from the Materials Project in space group F-43m.", "Another structure of this formula, a measured one (COD 9008957) in space group P4/nmm, lies 70 meV per atom below the crystal."]}, "run_times": {"this_property": ["HSE06 single point with band energies (8 atoms, 90 k-points, bands at 12 k-points): 56 s on 16 vCPUs (Intel Xeon)."]}}